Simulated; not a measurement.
{"series": "Ions by the loss of Me from InMe2X, in the gas", "what_changes": "the ligand X", "about": "These values are gathered from the members' own records, and the series may have further members that aren't given here. A pair of members is compared in the methods that have both. The methods disagree on it if two put it in opposite orders, each by more than any stated margin, and it's otherwise too close to tell if one is within that margin. Signs are counted likewise. A percentage is null where the mean size is within the margin. Agreement between methods doesn't show that they're right.", "quantities": [{"quantity": "the threshold at 0 K of dissociative attachment, with the electron on what is lost, in eV", "methods_and_checks": ["A threshold is the least energy that an electron has to bring for the parts at rest, with no barrier or resonance calculated, and a negative one means that the step gives out energy. Single points in PySCF, in a triple-zeta basis with diffuse functions (quadruple zeta for CCSD(T)), on ωB97X-D3(BJ) structures, with a shared spin–orbit shift and, unless the value is vertical, zero-point energy. A member may never have been made. Each ion has the lowest form that any start reached. Other isomers weren't searched for, and may lie lower. Thresholds of attachment aren't checked against measurements."], "members": [{"member": "e⁻ + InCpMe2 → InCpMe + CH3⁻ (X = Cp)", "ωB97M-V": 2.5, "PBE0-D3(BJ)": 2.5, "r²SCAN-D4": 2.35, "B2GP-PLYP-D3(BJ)": 2.49, "CCSD(T)": 2.45}, {"member": "e⁻ + In(MeCp)Me2 → In(MeCp)Me + CH3⁻ (X = MeCp, methylcyclopentadienyl)", "ωB97M-V": 2.49, "PBE0-D3(BJ)": 2.5, "r²SCAN-D4": 2.35, "B2GP-PLYP-D3(BJ)": 2.48}, {"member": "e⁻ + In(EtCp)Me2 → In(EtCp)Me + CH3⁻ (X = EtCp, ethylcyclopentadienyl)", "ωB97M-V": 2.52, "PBE0-D3(BJ)": 2.52, "r²SCAN-D4": 2.37, "B2GP-PLYP-D3(BJ)": 2.5}, {"member": "e⁻ + In(C5Me5)Me2 → In(C5Me5)Me + CH3⁻ (X = C5Me5, pentamethylcyclopentadienyl)", "ωB97M-V": 2.43, "PBE0-D3(BJ)": 2.42, "r²SCAN-D4": 2.27, "B2GP-PLYP-D3(BJ)": 2.41}, {"member": "e⁻ + In(allyl)Me2 → In(allyl)Me + CH3⁻ (X = allyl, allyl)", "ωB97M-V": 2.64, "PBE0-D3(BJ)": 2.6, "r²SCAN-D4": 2.48, "B2GP-PLYP-D3(BJ)": 2.62, "CCSD(T)": 2.61}, {"member": "e⁻ + InHMe2 → InHMe + CH3⁻ (X = H)", "ωB97M-V": 2.7, "PBE0-D3(BJ)": 2.7, "r²SCAN-D4": 2.58, "B2GP-PLYP-D3(BJ)": 2.71, "CCSD(T)": 2.68}, {"member": "e⁻ + InMe3 → InMe2 + CH3⁻ (X = Me)", "ωB97M-V": 2.68, "PBE0-D3(BJ)": 2.67, "r²SCAN-D4": 2.55, "B2GP-PLYP-D3(BJ)": 2.67, "CCSD(T)": 2.66}, {"member": "e⁻ + InMe2Et → InMeEt + CH3⁻ (X = Et)", "ωB97M-V": 2.66, "PBE0-D3(BJ)": 2.65, "r²SCAN-D4": 2.52, "B2GP-PLYP-D3(BJ)": 2.65, "CCSD(T)": 2.64}, {"member": "e⁻ + InMe2(nPr) → InMe(nPr) + CH3⁻ (X = nPr, propyl)", "ωB97M-V": 2.68, "PBE0-D3(BJ)": 2.67, "r²SCAN-D4": 2.54, "B2GP-PLYP-D3(BJ)": 2.67, "CCSD(T)": 2.66}, {"member": "e⁻ + InMe2(iPr) → InMe(iPr) + CH3⁻ (X = iPr, isopropyl)", "ωB97M-V": 2.65, "PBE0-D3(BJ)": 2.62, "r²SCAN-D4": 2.48, "B2GP-PLYP-D3(BJ)": 2.63, "CCSD(T)": 2.62}, {"member": "e⁻ + InMe2(nBu) → InMe(nBu) + CH3⁻ (X = nBu, butyl)", "ωB97M-V": 2.7, "PBE0-D3(BJ)": 2.69, "r²SCAN-D4": 2.55, "B2GP-PLYP-D3(BJ)": 2.7, "CCSD(T)": 2.68}, {"member": "e⁻ + InMe2(iBu) → InMe(iBu) + CH3⁻ (X = iBu, isobutyl)", "ωB97M-V": 2.7, "PBE0-D3(BJ)": 2.68, "r²SCAN-D4": 2.56, "B2GP-PLYP-D3(BJ)": 2.69, "CCSD(T)": 2.67}, {"member": "e⁻ + InMe2(tBu) → InMe(tBu) + CH3⁻ (X = tBu, tert-butyl)", "ωB97M-V": 2.62, "PBE0-D3(BJ)": 2.59, "r²SCAN-D4": 2.45, "B2GP-PLYP-D3(BJ)": 2.6, "CCSD(T)": 2.59}, {"member": "e⁻ + InMe2(CH2tBu) → InMe(CH2tBu) + CH3⁻ (X = CH2tBu, neopentyl)", "ωB97M-V": 2.7, "PBE0-D3(BJ)": 2.68, "r²SCAN-D4": 2.55, "B2GP-PLYP-D3(BJ)": 2.68}, {"member": "e⁻ + InMe2(CH2SiMe3) → InMe(CH2SiMe3) + CH3⁻ (X = CH2SiMe3, trimethylsilylmethyl)", "ωB97M-V": 2.69, "PBE0-D3(BJ)": 2.66, "r²SCAN-D4": 2.54, "B2GP-PLYP-D3(BJ)": 2.68}, {"member": "e⁻ + InMe2(CH2Ph) → InMe(CH2Ph) + CH3⁻ (X = CH2Ph, benzyl)", "ωB97M-V": 2.63, "PBE0-D3(BJ)": 2.6, "r²SCAN-D4": 2.46, "B2GP-PLYP-D3(BJ)": 2.62}, {"member": "e⁻ + InMe2(CF3) → InMe(CF3) + CH3⁻ (X = CF3, trifluoromethyl)", "ωB97M-V": 2.7, "PBE0-D3(BJ)": 2.68, "r²SCAN-D4": 2.55, "B2GP-PLYP-D3(BJ)": 2.69, "CCSD(T)": 2.68}, {"member": "e⁻ + InMe2(vinyl) → InMe(vinyl) + CH3⁻ (X = vinyl, vinyl)", "ωB97M-V": 2.7, "PBE0-D3(BJ)": 2.7, "r²SCAN-D4": 2.56, "B2GP-PLYP-D3(BJ)": 2.7, "CCSD(T)": 2.69}, {"member": "e⁻ + InMe2Ph → InMePh + CH3⁻ (X = Ph)", "ωB97M-V": 2.73, "PBE0-D3(BJ)": 2.71, "r²SCAN-D4": 2.58, "B2GP-PLYP-D3(BJ)": 2.72, "CCSD(T)": 2.7}, {"member": "e⁻ + InMe2(SiH3) → InMe(SiH3) + CH3⁻ (X = SiH3, silyl)", "ωB97M-V": 2.64, "PBE0-D3(BJ)": 2.64, "r²SCAN-D4": 2.52, "B2GP-PLYP-D3(BJ)": 2.64, "CCSD(T)": 2.62}, {"member": "e⁻ + InMe2(SiMe3) → InMe(SiMe3) + CH3⁻ (X = SiMe3, trimethylsilyl)", "ωB97M-V": 2.64, "PBE0-D3(BJ)": 2.62, "r²SCAN-D4": 2.51, "B2GP-PLYP-D3(BJ)": 2.62, "CCSD(T)": 2.61}, {"member": "e⁻ + InMe2(SiCl3) → InMe(SiCl3) + CH3⁻ (X = SiCl3, trichlorosilyl)", "ωB97M-V": 2.66, "PBE0-D3(BJ)": 2.64, "r²SCAN-D4": 2.52, "B2GP-PLYP-D3(BJ)": 2.65, "CCSD(T)": 2.64}, {"member": "e⁻ + InMe2(GeH3) → InMe(GeH3) + CH3⁻ (X = GeH3, germyl)", "ωB97M-V": 2.64, "PBE0-D3(BJ)": 2.63, "r²SCAN-D4": 2.52, "B2GP-PLYP-D3(BJ)": 2.63, "CCSD(T)": 2.62}, {"member": "e⁻ + InMe2F → InMeF + CH3⁻ (X = F)", "ωB97M-V": 2.65, "PBE0-D3(BJ)": 2.63, "r²SCAN-D4": 2.5, "B2GP-PLYP-D3(BJ)": 2.63, "CCSD(T)": 2.62}, {"member": "e⁻ + InMe2Cl → InMeCl + CH3⁻ (X = Cl)", "ωB97M-V": 2.65, "PBE0-D3(BJ)": 2.63, "r²SCAN-D4": 2.51, "B2GP-PLYP-D3(BJ)": 2.64, "CCSD(T)": 2.62}, {"member": "e⁻ + InMe2Br → InMeBr + CH3⁻ (X = Br)", "ωB97M-V": 2.63, "PBE0-D3(BJ)": 2.61, "r²SCAN-D4": 2.48, "B2GP-PLYP-D3(BJ)": 2.61, "CCSD(T)": 2.6}, {"member": "e⁻ + InMe2I → InMeI + CH3⁻ (X = I)", "ωB97M-V": 2.61, "PBE0-D3(BJ)": 2.59, "r²SCAN-D4": 2.46, "B2GP-PLYP-D3(BJ)": 2.59, "CCSD(T)": 2.57}, {"member": "e⁻ + InMe2(NCO) → InMe(NCO) + CH3⁻ (X = NCO, isocyanato)", "ωB97M-V": 2.67, "PBE0-D3(BJ)": 2.65, "r²SCAN-D4": 2.51, "B2GP-PLYP-D3(BJ)": 2.66, "CCSD(T)": 2.64}, {"member": "e⁻ + InMe2(NH2) → InMe(NH2) + CH3⁻ (X = NH2, amido)", "ωB97M-V": 2.72, "PBE0-D3(BJ)": 2.71, "r²SCAN-D4": 2.57, "B2GP-PLYP-D3(BJ)": 2.72, "CCSD(T)": 2.69}, {"member": "e⁻ + InMe2(NHMe) → InMe(NHMe) + CH3⁻ (X = NHMe, methylamido)", "ωB97M-V": 2.71, "PBE0-D3(BJ)": 2.7, "r²SCAN-D4": 2.56, "B2GP-PLYP-D3(BJ)": 2.69, "CCSD(T)": 2.68}, {"member": "e⁻ + InMe2(NHtBu) → InMe(NHtBu) + CH3⁻ (X = NHtBu, tert-butylamido)", "ωB97M-V": 2.72, "PBE0-D3(BJ)": 2.7, "r²SCAN-D4": 2.57, "B2GP-PLYP-D3(BJ)": 2.7}, {"member": "e⁻ + InMe2(NMe2) → InMe(NMe2) + CH3⁻ (X = NMe2, dimethylamido)", "ωB97M-V": 2.73, "PBE0-D3(BJ)": 2.71, "r²SCAN-D4": 2.57, "B2GP-PLYP-D3(BJ)": 2.71, "CCSD(T)": 2.69}, {"member": "e⁻ + InMe2(NEtMe) → InMe(NEtMe) + CH3⁻ (X = NEtMe, ethylmethylamido)", "ωB97M-V": 2.7, "PBE0-D3(BJ)": 2.68, "r²SCAN-D4": 2.53, "B2GP-PLYP-D3(BJ)": 2.69, "CCSD(T)": 2.68}, {"member": "e⁻ + InMe2(NEt2) → InMe(NEt2) + CH3⁻ (X = NEt2, diethylamido)", "ωB97M-V": 2.7, "PBE0-D3(BJ)": 2.68, "r²SCAN-D4": 2.53, "B2GP-PLYP-D3(BJ)": 2.69}, {"member": "e⁻ + InMe2(NiPr2) → InMe(NiPr2) + CH3⁻ (X = NiPr2, diisopropylamido)", "ωB97M-V": 2.72, "PBE0-D3(BJ)": 2.69, "r²SCAN-D4": 2.54, "B2GP-PLYP-D3(BJ)": 2.7}, {"member": "e⁻ + InMe2(NC4H8) → InMe(NC4H8) + CH3⁻ (X = NC4H8, pyrrolidino)", "ωB97M-V": 2.73, "PBE0-D3(BJ)": 2.71, "r²SCAN-D4": 2.57, "B2GP-PLYP-D3(BJ)": 2.71, "CCSD(T)": 2.7}, {"member": "e⁻ + InMe2(NSi2H6) → InMe(NSi2H6) + CH3⁻ (X = NSi2H6, disilylamido)", "ωB97M-V": 2.7, "PBE0-D3(BJ)": 2.68, "r²SCAN-D4": 2.53, "B2GP-PLYP-D3(BJ)": 2.69, "CCSD(T)": 2.65}, {"member": "e⁻ + InMe2(OH) → InMe(OH) + CH3⁻ (X = OH, hydroxo)", "ωB97M-V": 2.62, "PBE0-D3(BJ)": 2.6, "r²SCAN-D4": 2.46, "B2GP-PLYP-D3(BJ)": 2.61, "CCSD(T)": 2.59}, {"member": "e⁻ + InMe2(OMe) → InMe(OMe) + CH3⁻ (X = OMe, methoxo)", "ωB97M-V": 2.62, "PBE0-D3(BJ)": 2.6, "r²SCAN-D4": 2.46, "B2GP-PLYP-D3(BJ)": 2.59, "CCSD(T)": 2.6}, {"member": "e⁻ + InMe2(OiPr) → InMe(OiPr) + CH3⁻ (X = OiPr, isopropoxo)", "ωB97M-V": 2.62, "PBE0-D3(BJ)": 2.59, "r²SCAN-D4": 2.45, "B2GP-PLYP-D3(BJ)": 2.6, "CCSD(T)": 2.61}, {"member": "e⁻ + InMe2(OtBu) → InMe(OtBu) + CH3⁻ (X = OtBu, tert-butoxo)", "ωB97M-V": 2.62, "PBE0-D3(BJ)": 2.58, "r²SCAN-D4": 2.43, "B2GP-PLYP-D3(BJ)": 2.59}, {"member": "e⁻ + InMe2(OCH2CF3) → InMe(OCH2CF3) + CH3⁻ (X = OCH2CF3, 2,2,2-trifluoroethoxo)", "ωB97M-V": 2.69, "PBE0-D3(BJ)": 2.65, "r²SCAN-D4": 2.53, "B2GP-PLYP-D3(BJ)": 2.66}, {"member": "e⁻ + InMe2(OPh) → InMe(OPh) + CH3⁻ (X = OPh, phenoxo)", "ωB97M-V": 2.68, "PBE0-D3(BJ)": 2.64, "r²SCAN-D4": 2.51, "B2GP-PLYP-D3(BJ)": 2.65}, {"member": "e⁻ + InMe2(OSiH3) → InMe(OSiH3) + CH3⁻ (X = OSiH3, siloxo)", "ωB97M-V": 2.63, "PBE0-D3(BJ)": 2.61, "r²SCAN-D4": 2.48, "B2GP-PLYP-D3(BJ)": 2.6, "CCSD(T)": 2.6}, {"member": "e⁻ + InMe2(OSiMe3) → InMe(OSiMe3) + CH3⁻ (X = OSiMe3, trimethylsiloxo)", "ωB97M-V": 2.64, "PBE0-D3(BJ)": 2.61, "r²SCAN-D4": 2.47, "B2GP-PLYP-D3(BJ)": 2.61}, {"member": "e⁻ + InMe2(SH) → InMe(SH) + CH3⁻ (X = SH, sulfanyl)", "ωB97M-V": 2.66, "PBE0-D3(BJ)": 2.65, "r²SCAN-D4": 2.52, "B2GP-PLYP-D3(BJ)": 2.65, "CCSD(T)": 2.63}, {"member": "e⁻ + InMe2(SMe) → InMe(SMe) + CH3⁻ (X = SMe, methanethiolato)", "ωB97M-V": 2.65, "PBE0-D3(BJ)": 2.63, "r²SCAN-D4": 2.5, "B2GP-PLYP-D3(BJ)": 2.63, "CCSD(T)": 2.63}, {"member": "e⁻ + InMe2(StBu) → InMe(StBu) + CH3⁻ (X = StBu, tert-butanethiolato)", "ωB97M-V": 2.65, "PBE0-D3(BJ)": 2.62, "r²SCAN-D4": 2.49, "B2GP-PLYP-D3(BJ)": 2.62}, {"member": "e⁻ + InMe2(O2CH) → InMe(O2CH) + CH3⁻ (X = O2CH, formato)", "ωB97M-V": 2.76, "PBE0-D3(BJ)": 2.75, "r²SCAN-D4": 2.62, "B2GP-PLYP-D3(BJ)": 2.77, "CCSD(T)": 2.75}, {"member": "e⁻ + InMe2(OAc) → InMe(OAc) + CH3⁻ (X = OAc, acetato)", "ωB97M-V": 2.76, "PBE0-D3(BJ)": 2.75, "r²SCAN-D4": 2.62, "B2GP-PLYP-D3(BJ)": 2.77, "CCSD(T)": 2.75}, {"member": "e⁻ + InMe2(acac) → InMe(acac) + CH3⁻ (X = acac, acetylacetonato)", "ωB97M-V": 2.8, "PBE0-D3(BJ)": 2.79, "r²SCAN-D4": 2.65, "B2GP-PLYP-D3(BJ)": 2.81}, {"member": "e⁻ + InMe2(hfac) → InMe(hfac) + CH3⁻ (X = hfac, hexafluoroacetylacetonato)", "ωB97M-V": 2.8, "PBE0-D3(BJ)": 2.8, "r²SCAN-D4": 2.66, "B2GP-PLYP-D3(BJ)": 2.81}, {"member": "e⁻ + InMe2(Me-amd) → InMe(Me-amd) + CH3⁻ (X = Me-amd, N,N'-dimethylacetamidinato)", "ωB97M-V": 2.77, "PBE0-D3(BJ)": 2.76, "r²SCAN-D4": 2.62, "B2GP-PLYP-D3(BJ)": 2.78}, {"member": "e⁻ + InMe2(iPr-amd) → InMe(iPr-amd) + CH3⁻ (X = iPr-amd, N,N'-diisopropylacetamidinato)", "ωB97M-V": 2.79, "PBE0-D3(BJ)": 2.78, "r²SCAN-D4": 2.64, "B2GP-PLYP-D3(BJ)": 2.8}, {"member": "e⁻ + InMe2(dmae) → InMe(dmae) + CH3⁻ (X = dmae, 2-dimethylaminoethoxo)", "ωB97M-V": 2.76, "PBE0-D3(BJ)": 2.73, "r²SCAN-D4": 2.59, "B2GP-PLYP-D3(BJ)": 2.76}, {"member": "e⁻ + InMe2(dmp) → InMe(dmp) + CH3⁻ (X = dmp, 3-dimethylaminopropyl)", "ωB97M-V": 2.8, "PBE0-D3(BJ)": 2.78, "r²SCAN-D4": 2.64, "B2GP-PLYP-D3(BJ)": 2.81, "CCSD(T)": 2.78}], "agreement": {"margin": 0.05, "all methods": {"on_each_member's_sign": {"agree": 56, "disagree": 0}, "on_each_pair's_order": {"agree": 749, "disagree": 0, "too_close_to_tell": 791}}, "PBE0-D3(BJ) against ωB97M-V": {"on_each_member's_sign": {"agree": 56, "disagree": 0}, "on_each_pair's_order": {"agree": 809, "disagree": 0, "too_close_to_tell": 731}, "mean_difference": -0.0179, "mean_absolute_difference_as_percent_of_the_mean_size": 0.7, "mean_absolute_difference_in_changes_between_members_as_percent_of_their_mean_size": 15.7}, "r²SCAN-D4 against ωB97M-V": {"on_each_member's_sign": {"agree": 56, "disagree": 0}, "on_each_pair's_order": {"agree": 768, "disagree": 0, "too_close_to_tell": 772}, "mean_difference": -0.152, "mean_absolute_difference_as_percent_of_the_mean_size": 5.7, "mean_absolute_difference_in_changes_between_members_as_percent_of_their_mean_size": 20.5}, "B2GP-PLYP-D3(BJ) against ωB97M-V": {"on_each_member's_sign": {"agree": 56, "disagree": 0}, "on_each_pair's_order": {"agree": 829, "disagree": 0, "too_close_to_tell": 711}, "mean_difference": -0.0118, "mean_absolute_difference_as_percent_of_the_mean_size": 0.5, "mean_absolute_difference_in_changes_between_members_as_percent_of_their_mean_size": 16.9}, "CCSD(T) against ωB97M-V": {"on_each_member's_sign": {"agree": 37, "disagree": 0}, "on_each_pair's_order": {"agree": 285, "disagree": 0, "too_close_to_tell": 381}, "mean_difference": -0.0259, "mean_absolute_difference_as_percent_of_the_mean_size": 1.0, "mean_absolute_difference_in_changes_between_members_as_percent_of_their_mean_size": 17.1}}}, {"quantity": "the threshold at 0 K of dissociative ionisation, in eV", "methods_and_checks": ["A threshold is the least energy that an electron has to bring for the parts at rest, with no barrier or resonance calculated, and a negative one means that the step gives out energy. Single points in PySCF, in a triple-zeta basis with diffuse functions (quadruple zeta for CCSD(T)), on ωB97X-D3(BJ) structures, with a shared spin–orbit shift and, unless the value is vertical, zero-point energy. A member may never have been made. Each ion has the lowest form that any start reached. Other isomers weren't searched for, and may lie lower. The check that follows covers only the members that are marked as within it. On 16 measured thresholds of dissociative ionisation (of halomethanes, three hydrides and three carbonyls), ωB97M-V is off by a mean of 0.25 eV (2.1%), which passes the limit of 3% that was set beforehand, as do its trends."], "members": [{"member": "e⁻ + InCpMe2 → InCpMe⁺ + CH3 + 2 e⁻ (X = Cp)", "ωB97M-V": 8.32, "PBE0-D3(BJ)": 8.27, "r²SCAN-D4": 8.21, "B2GP-PLYP-D3(BJ)": 8.28, "CCSD(T)": 8.34}, {"member": "e⁻ + In(MeCp)Me2 → In(MeCp)Me⁺ + CH3 + 2 e⁻ (X = MeCp, methylcyclopentadienyl)", "ωB97M-V": 8.22, "PBE0-D3(BJ)": 8.16, "r²SCAN-D4": 8.1, "B2GP-PLYP-D3(BJ)": 8.17}, {"member": "e⁻ + In(EtCp)Me2 → In(EtCp)Me⁺ + CH3 + 2 e⁻ (X = EtCp, ethylcyclopentadienyl)", "ωB97M-V": 8.19, "PBE0-D3(BJ)": 8.13, "r²SCAN-D4": 8.07, "B2GP-PLYP-D3(BJ)": 8.14}, {"member": "e⁻ + In(C5Me5)Me2 → In(C5Me5)Me⁺ + CH3 + 2 e⁻ (X = C5Me5, pentamethylcyclopentadienyl)", "ωB97M-V": 7.85, "PBE0-D3(BJ)": 7.74, "r²SCAN-D4": 7.7, "B2GP-PLYP-D3(BJ)": 7.76}, {"member": "e⁻ + In(allyl)Me2 → In(allyl)Me⁺ + CH3 + 2 e⁻ (X = allyl, allyl)", "ωB97M-V": 8.58, "PBE0-D3(BJ)": 8.42, "r²SCAN-D4": 8.35, "B2GP-PLYP-D3(BJ)": 8.43, "CCSD(T)": 8.57}, {"member": "e⁻ + InHMe2 → InHMe⁺ + CH3 + 2 e⁻ (X = H)", "ωB97M-V": 8.96, "PBE0-D3(BJ)": 8.85, "r²SCAN-D4": 8.76, "B2GP-PLYP-D3(BJ)": 8.85, "CCSD(T)": 8.97}, {"member": "e⁻ + InMe3 → InMe2⁺ + CH3 + 2 e⁻ (X = Me)", "ωB97M-V": 8.55, "PBE0-D3(BJ)": 8.41, "r²SCAN-D4": 8.31, "B2GP-PLYP-D3(BJ)": 8.41, "CCSD(T)": 8.57}, {"member": "e⁻ + InMe2Et → InMeEt⁺ + CH3 + 2 e⁻ (X = Et)", "ωB97M-V": 8.46, "PBE0-D3(BJ)": 8.3, "r²SCAN-D4": 8.21, "B2GP-PLYP-D3(BJ)": 8.31, "CCSD(T)": 8.47}, {"member": "e⁻ + InMe2(nPr) → InMe(nPr)⁺ + CH3 + 2 e⁻ (X = nPr, propyl)", "ωB97M-V": 8.39, "PBE0-D3(BJ)": 8.23, "r²SCAN-D4": 8.12, "B2GP-PLYP-D3(BJ)": 8.24, "CCSD(T)": 8.4}, {"member": "e⁻ + InMe2(iPr) → InMe(iPr)⁺ + CH3 + 2 e⁻ (X = iPr, isopropyl)", "ωB97M-V": 8.4, "PBE0-D3(BJ)": 8.22, "r²SCAN-D4": 8.11, "B2GP-PLYP-D3(BJ)": 8.23, "CCSD(T)": 8.39}, {"member": "e⁻ + InMe2(nBu) → InMe(nBu)⁺ + CH3 + 2 e⁻ (X = nBu, butyl)", "ωB97M-V": 8.27, "PBE0-D3(BJ)": 8.12, "r²SCAN-D4": 7.99, "B2GP-PLYP-D3(BJ)": 8.14, "CCSD(T)": 8.29}, {"member": "e⁻ + InMe2(iBu) → InMe(iBu)⁺ + CH3 + 2 e⁻ (X = iBu, isobutyl)", "ωB97M-V": 8.3, "PBE0-D3(BJ)": 8.13, "r²SCAN-D4": 8.02, "B2GP-PLYP-D3(BJ)": 8.14, "CCSD(T)": 8.3}, {"member": "e⁻ + InMe2(tBu) → InMe(tBu)⁺ + CH3 + 2 e⁻ (X = tBu, tert-butyl)", "ωB97M-V": 8.34, "PBE0-D3(BJ)": 8.16, "r²SCAN-D4": 8.04, "B2GP-PLYP-D3(BJ)": 8.17, "CCSD(T)": 8.32}, {"member": "e⁻ + InMe2(CH2tBu) → InMe(CH2tBu)⁺ + CH3 + 2 e⁻ (X = CH2tBu, neopentyl)", "ωB97M-V": 8.28, "PBE0-D3(BJ)": 8.1, "r²SCAN-D4": 7.99, "B2GP-PLYP-D3(BJ)": 8.11}, {"member": "e⁻ + InMe2(CH2SiMe3) → InMe(CH2SiMe3)⁺ + CH3 + 2 e⁻ (X = CH2SiMe3, trimethylsilylmethyl)", "ωB97M-V": 8.34, "PBE0-D3(BJ)": 8.18, "r²SCAN-D4": 8.07, "B2GP-PLYP-D3(BJ)": 8.21}, {"member": "e⁻ + InMe2(CH2Ph) → InMe(CH2Ph)⁺ + CH3 + 2 e⁻ (X = CH2Ph, benzyl)", "ωB97M-V": 8.46, "PBE0-D3(BJ)": 8.29, "r²SCAN-D4": 8.19, "B2GP-PLYP-D3(BJ)": 8.3}, {"member": "e⁻ + InMe2(CF3) → InMe(CF3)⁺ + CH3 + 2 e⁻ (X = CF3, trifluoromethyl)", "ωB97M-V": 9.54, "PBE0-D3(BJ)": 9.33, "r²SCAN-D4": 9.21, "B2GP-PLYP-D3(BJ)": 9.41, "CCSD(T)": 9.53}, {"member": "e⁻ + InMe2(vinyl) → InMe(vinyl)⁺ + CH3 + 2 e⁻ (X = vinyl, vinyl)", "ωB97M-V": 8.65, "PBE0-D3(BJ)": 8.5, "r²SCAN-D4": 8.4, "B2GP-PLYP-D3(BJ)": 8.5, "CCSD(T)": 8.67}, {"member": "e⁻ + InMe2Ph → InMePh⁺ + CH3 + 2 e⁻ (X = Ph)", "ωB97M-V": 8.56, "PBE0-D3(BJ)": 8.39, "r²SCAN-D4": 8.27, "B2GP-PLYP-D3(BJ)": 8.4, "CCSD(T)": 8.57}, {"member": "e⁻ + InMe2(SiH3) → InMe(SiH3)⁺ + CH3 + 2 e⁻ (X = SiH3, silyl)", "ωB97M-V": 8.58, "PBE0-D3(BJ)": 8.48, "r²SCAN-D4": 8.39, "B2GP-PLYP-D3(BJ)": 8.42, "CCSD(T)": 8.59}, {"member": "e⁻ + InMe2(SiMe3) → InMe(SiMe3)⁺ + CH3 + 2 e⁻ (X = SiMe3, trimethylsilyl)", "ωB97M-V": 8.04, "PBE0-D3(BJ)": 7.9, "r²SCAN-D4": 7.81, "B2GP-PLYP-D3(BJ)": 7.88, "CCSD(T)": 8.07}, {"member": "e⁻ + InMe2(SiCl3) → InMe(SiCl3)⁺ + CH3 + 2 e⁻ (X = SiCl3, trichlorosilyl)", "ωB97M-V": 9.03, "PBE0-D3(BJ)": 8.89, "r²SCAN-D4": 8.77, "B2GP-PLYP-D3(BJ)": 8.86, "CCSD(T)": 9.02}, {"member": "e⁻ + InMe2(GeH3) → InMe(GeH3)⁺ + CH3 + 2 e⁻ (X = GeH3, germyl)", "ωB97M-V": 8.61, "PBE0-D3(BJ)": 8.49, "r²SCAN-D4": 8.41, "B2GP-PLYP-D3(BJ)": 8.45, "CCSD(T)": 8.61}, {"member": "e⁻ + InMe2F → InMeF⁺ + CH3 + 2 e⁻ (X = F)", "ωB97M-V": 9.85, "PBE0-D3(BJ)": 9.74, "r²SCAN-D4": 9.63, "B2GP-PLYP-D3(BJ)": 9.77, "CCSD(T)": 9.88}, {"member": "e⁻ + InMe2Cl → InMeCl⁺ + CH3 + 2 e⁻ (X = Cl)", "ωB97M-V": 9.62, "PBE0-D3(BJ)": 9.5, "r²SCAN-D4": 9.41, "B2GP-PLYP-D3(BJ)": 9.51, "CCSD(T)": 9.63}, {"member": "e⁻ + InMe2Br → InMeBr⁺ + CH3 + 2 e⁻ (X = Br)", "ωB97M-V": 9.5, "PBE0-D3(BJ)": 9.37, "r²SCAN-D4": 9.28, "B2GP-PLYP-D3(BJ)": 9.37, "CCSD(T)": 9.5}, {"member": "e⁻ + InMe2I → InMeI⁺ + CH3 + 2 e⁻ (X = I)", "ωB97M-V": 9.32, "PBE0-D3(BJ)": 9.18, "r²SCAN-D4": 9.09, "B2GP-PLYP-D3(BJ)": 9.15, "CCSD(T)": 9.3}, {"member": "e⁻ + InMe2(NCO) → InMe(NCO)⁺ + CH3 + 2 e⁻ (X = NCO, isocyanato)", "ωB97M-V": 9.65, "PBE0-D3(BJ)": 9.53, "r²SCAN-D4": 9.44, "B2GP-PLYP-D3(BJ)": 9.56, "CCSD(T)": 9.69}, {"member": "e⁻ + InMe2(NH2) → InMe(NH2)⁺ + CH3 + 2 e⁻ (X = NH2, amido)", "ωB97M-V": 8.98, "PBE0-D3(BJ)": 8.84, "r²SCAN-D4": 8.75, "B2GP-PLYP-D3(BJ)": 8.87, "CCSD(T)": 9.0}, {"member": "e⁻ + InMe2(NHMe) → InMe(NHMe)⁺ + CH3 + 2 e⁻ (X = NHMe, methylamido)", "ωB97M-V": 8.89, "PBE0-D3(BJ)": 8.76, "r²SCAN-D4": 8.66, "B2GP-PLYP-D3(BJ)": 8.75, "CCSD(T)": 8.91}, {"member": "e⁻ + InMe2(NHtBu) → InMe(NHtBu)⁺ + CH3 + 2 e⁻ (X = NHtBu, tert-butylamido)", "ωB97M-V": 8.61, "PBE0-D3(BJ)": 8.45, "r²SCAN-D4": 8.34, "B2GP-PLYP-D3(BJ)": 8.48}, {"member": "e⁻ + InMe2(NMe2) → InMe(NMe2)⁺ + CH3 + 2 e⁻ (X = NMe2, dimethylamido)", "ωB97M-V": 8.88, "PBE0-D3(BJ)": 8.73, "r²SCAN-D4": 8.63, "B2GP-PLYP-D3(BJ)": 8.72, "CCSD(T)": 8.87}, {"member": "e⁻ + InMe2(NEtMe) → InMe(NEtMe)⁺ + CH3 + 2 e⁻ (X = NEtMe, ethylmethylamido)", "ωB97M-V": 8.64, "PBE0-D3(BJ)": 8.49, "r²SCAN-D4": 8.36, "B2GP-PLYP-D3(BJ)": 8.5, "CCSD(T)": 8.65}, {"member": "e⁻ + InMe2(NEt2) → InMe(NEt2)⁺ + CH3 + 2 e⁻ (X = NEt2, diethylamido)", "ωB97M-V": 8.42, "PBE0-D3(BJ)": 8.27, "r²SCAN-D4": 8.12, "B2GP-PLYP-D3(BJ)": 8.29}, {"member": "e⁻ + InMe2(NiPr2) → InMe(NiPr2)⁺ + CH3 + 2 e⁻ (X = NiPr2, diisopropylamido)", "ωB97M-V": 8.28, "PBE0-D3(BJ)": 8.11, "r²SCAN-D4": 7.96, "B2GP-PLYP-D3(BJ)": 8.13}, {"member": "e⁻ + InMe2(NC4H8) → InMe(NC4H8)⁺ + CH3 + 2 e⁻ (X = NC4H8, pyrrolidino)", "ωB97M-V": 8.79, "PBE0-D3(BJ)": 8.63, "r²SCAN-D4": 8.53, "B2GP-PLYP-D3(BJ)": 8.62, "CCSD(T)": 8.79}, {"member": "e⁻ + InMe2(NSi2H6) → InMe(NSi2H6)⁺ + CH3 + 2 e⁻ (X = NSi2H6, disilylamido)", "ωB97M-V": 9.07, "PBE0-D3(BJ)": 8.93, "r²SCAN-D4": 8.83, "B2GP-PLYP-D3(BJ)": 8.92, "CCSD(T)": 9.06}, {"member": "e⁻ + InMe2(OH) → InMe(OH)⁺ + CH3 + 2 e⁻ (X = OH, hydroxo)", "ωB97M-V": 9.32, "PBE0-D3(BJ)": 9.19, "r²SCAN-D4": 9.09, "B2GP-PLYP-D3(BJ)": 9.21, "CCSD(T)": 9.34}, {"member": "e⁻ + InMe2(OMe) → InMe(OMe)⁺ + CH3 + 2 e⁻ (X = OMe, methoxo)", "ωB97M-V": 9.24, "PBE0-D3(BJ)": 9.11, "r²SCAN-D4": 9.0, "B2GP-PLYP-D3(BJ)": 9.09, "CCSD(T)": 9.24}, {"member": "e⁻ + InMe2(OiPr) → InMe(OiPr)⁺ + CH3 + 2 e⁻ (X = OiPr, isopropoxo)", "ωB97M-V": 9.02, "PBE0-D3(BJ)": 8.86, "r²SCAN-D4": 8.74, "B2GP-PLYP-D3(BJ)": 8.87, "CCSD(T)": 9.03}, {"member": "e⁻ + InMe2(OtBu) → InMe(OtBu)⁺ + CH3 + 2 e⁻ (X = OtBu, tert-butoxo)", "ωB97M-V": 8.97, "PBE0-D3(BJ)": 8.8, "r²SCAN-D4": 8.67, "B2GP-PLYP-D3(BJ)": 8.81}, {"member": "e⁻ + InMe2(OCH2CF3) → InMe(OCH2CF3)⁺ + CH3 + 2 e⁻ (X = OCH2CF3, 2,2,2-trifluoroethoxo)", "ωB97M-V": 9.29, "PBE0-D3(BJ)": 9.17, "r²SCAN-D4": 9.02, "B2GP-PLYP-D3(BJ)": 9.19}, {"member": "e⁻ + InMe2(OPh) → InMe(OPh)⁺ + CH3 + 2 e⁻ (X = OPh, phenoxo)", "ωB97M-V": 9.37, "PBE0-D3(BJ)": 9.24, "r²SCAN-D4": 9.1, "B2GP-PLYP-D3(BJ)": 9.26}, {"member": "e⁻ + InMe2(OSiH3) → InMe(OSiH3)⁺ + CH3 + 2 e⁻ (X = OSiH3, siloxo)", "ωB97M-V": 9.41, "PBE0-D3(BJ)": 9.29, "r²SCAN-D4": 9.21, "B2GP-PLYP-D3(BJ)": 9.27, "CCSD(T)": 9.42}, {"member": "e⁻ + InMe2(OSiMe3) → InMe(OSiMe3)⁺ + CH3 + 2 e⁻ (X = OSiMe3, trimethylsiloxo)", "ωB97M-V": 9.07, "PBE0-D3(BJ)": 8.93, "r²SCAN-D4": 8.8, "B2GP-PLYP-D3(BJ)": 8.97}, {"member": "e⁻ + InMe2(SH) → InMe(SH)⁺ + CH3 + 2 e⁻ (X = SH, sulfanyl)", "ωB97M-V": 9.23, "PBE0-D3(BJ)": 9.11, "r²SCAN-D4": 9.01, "B2GP-PLYP-D3(BJ)": 9.11, "CCSD(T)": 9.24}, {"member": "e⁻ + InMe2(SMe) → InMe(SMe)⁺ + CH3 + 2 e⁻ (X = SMe, methanethiolato)", "ωB97M-V": 9.02, "PBE0-D3(BJ)": 8.88, "r²SCAN-D4": 8.78, "B2GP-PLYP-D3(BJ)": 8.87, "CCSD(T)": 9.04}, {"member": "e⁻ + InMe2(StBu) → InMe(StBu)⁺ + CH3 + 2 e⁻ (X = StBu, tert-butanethiolato)", "ωB97M-V": 8.77, "PBE0-D3(BJ)": 8.61, "r²SCAN-D4": 8.5, "B2GP-PLYP-D3(BJ)": 8.62}, {"member": "e⁻ + InMe2(O2CH) → InMe(O2CH)⁺ + CH3 + 2 e⁻ (X = O2CH, formato)", "ωB97M-V": 9.55, "PBE0-D3(BJ)": 9.44, "r²SCAN-D4": 9.35, "B2GP-PLYP-D3(BJ)": 9.47, "CCSD(T)": 9.56}, {"member": "e⁻ + InMe2(OAc) → InMe(OAc)⁺ + CH3 + 2 e⁻ (X = OAc, acetato)", "ωB97M-V": 9.28, "PBE0-D3(BJ)": 9.16, "r²SCAN-D4": 9.06, "B2GP-PLYP-D3(BJ)": 9.19, "CCSD(T)": 9.3}, {"member": "e⁻ + InMe2(acac) → InMe(acac)⁺ + CH3 + 2 e⁻ (X = acac, acetylacetonato)", "ωB97M-V": 8.6, "PBE0-D3(BJ)": 8.47, "r²SCAN-D4": 8.38, "B2GP-PLYP-D3(BJ)": 8.5}, {"member": "e⁻ + InMe2(hfac) → InMe(hfac)⁺ + CH3 + 2 e⁻ (X = hfac, hexafluoroacetylacetonato)", "ωB97M-V": 9.51, "PBE0-D3(BJ)": 9.39, "r²SCAN-D4": 9.3, "B2GP-PLYP-D3(BJ)": 9.43}, {"member": "e⁻ + InMe2(Me-amd) → InMe(Me-amd)⁺ + CH3 + 2 e⁻ (X = Me-amd, N,N'-dimethylacetamidinato)", "ωB97M-V": 8.2, "PBE0-D3(BJ)": 8.08, "r²SCAN-D4": 8.0, "B2GP-PLYP-D3(BJ)": 8.09}, {"member": "e⁻ + InMe2(iPr-amd) → InMe(iPr-amd)⁺ + CH3 + 2 e⁻ (X = iPr-amd, N,N'-diisopropylacetamidinato)", "ωB97M-V": 8.1, "PBE0-D3(BJ)": 7.95, "r²SCAN-D4": 7.88, "B2GP-PLYP-D3(BJ)": 7.98}, {"member": "e⁻ + InMe2(dmae) → InMe(dmae)⁺ + CH3 + 2 e⁻ (X = dmae, 2-dimethylaminoethoxo)", "ωB97M-V": 8.27, "PBE0-D3(BJ)": 8.11, "r²SCAN-D4": 8.01, "B2GP-PLYP-D3(BJ)": 8.12}, {"member": "e⁻ + InMe2(dmp) → InMe(dmp)⁺ + CH3 + 2 e⁻ (X = dmp, 3-dimethylaminopropyl)", "ωB97M-V": 7.75, "PBE0-D3(BJ)": 7.58, "r²SCAN-D4": 7.49, "B2GP-PLYP-D3(BJ)": 7.6, "CCSD(T)": 7.75}], "agreement": {"margin": 0.05, "all methods": {"on_each_member's_sign": {"agree": 56, "disagree": 0}, "on_each_pair's_order": {"agree": 1384, "disagree": 11, "too_close_to_tell": 145}}, "PBE0-D3(BJ) against ωB97M-V": {"on_each_member's_sign": {"agree": 56, "disagree": 0}, "on_each_pair's_order": {"agree": 1406, "disagree": 1, "too_close_to_tell": 133}, "mean_difference": -0.139, "mean_absolute_difference_as_percent_of_the_mean_size": 1.6, "mean_absolute_difference_in_changes_between_members_as_percent_of_their_mean_size": 5.5}, "r²SCAN-D4 against ωB97M-V": {"on_each_member's_sign": {"agree": 56, "disagree": 0}, "on_each_pair's_order": {"agree": 1391, "disagree": 11, "too_close_to_tell": 138}, "mean_difference": -0.241, "mean_absolute_difference_as_percent_of_the_mean_size": 2.7, "mean_absolute_difference_in_changes_between_members_as_percent_of_their_mean_size": 8.7}, "B2GP-PLYP-D3(BJ) against ωB97M-V": {"on_each_member's_sign": {"agree": 56, "disagree": 0}, "on_each_pair's_order": {"agree": 1408, "disagree": 1, "too_close_to_tell": 131}, "mean_difference": -0.13, "mean_absolute_difference_as_percent_of_the_mean_size": 1.5, "mean_absolute_difference_in_changes_between_members_as_percent_of_their_mean_size": 6.2}, "CCSD(T) against ωB97M-V": {"on_each_member's_sign": {"agree": 37, "disagree": 0}, "on_each_pair's_order": {"agree": 622, "disagree": 0, "too_close_to_tell": 44}, "mean_difference": 0.00784, "mean_absolute_difference_as_percent_of_the_mean_size": 0.1, "mean_absolute_difference_in_changes_between_members_as_percent_of_their_mean_size": 2.7}}}, {"quantity": "the threshold at 0 K of dissociative attachment, with the electron on what remains, in eV", "methods_and_checks": ["A threshold is the least energy that an electron has to bring for the parts at rest, with no barrier or resonance calculated, and a negative one means that the step gives out energy. Single points in PySCF, in a triple-zeta basis with diffuse functions (quadruple zeta for CCSD(T)), on ωB97X-D3(BJ) structures, with a shared spin–orbit shift and, unless the value is vertical, zero-point energy. A member may never have been made. Each ion has the lowest form that any start reached. Other isomers weren't searched for, and may lie lower. Thresholds of attachment aren't checked against measurements."], "members": [{"member": "e⁻ + InCpMe2 → InCpMe⁻ (rearranged) + CH3 (X = Cp)", "note": "InCpMe⁻ has 3 stretched or broken In–C bonds (3.13, 3.21, 3.43 Å). So this value isn't comparable with an intact ion's.", "ωB97M-V": 0.74, "PBE0-D3(BJ)": 0.71, "r²SCAN-D4": 0.54, "B2GP-PLYP-D3(BJ)": 0.62, "CCSD(T)": 0.65}, {"member": "e⁻ + In(MeCp)Me2 → In(MeCp)Me⁻ (rearranged) + CH3 (X = MeCp, methylcyclopentadienyl)", "note": "In(MeCp)Me⁻ has 3 stretched or broken In–C bonds (3.10, 3.16, 3.36 Å). So this value isn't comparable with an intact ion's.", "ωB97M-V": 0.78, "PBE0-D3(BJ)": 0.75, "r²SCAN-D4": 0.59, "B2GP-PLYP-D3(BJ)": 0.65}, {"member": "e⁻ + In(EtCp)Me2 → In(EtCp)Me⁻ (rearranged) + CH3 (X = EtCp, ethylcyclopentadienyl)", "note": "In(EtCp)Me⁻ has 2 stretched or broken In–C bonds (3.23, 3.44 Å). So this value isn't comparable with an intact ion's.", "ωB97M-V": 0.76, "PBE0-D3(BJ)": 0.73, "r²SCAN-D4": 0.56, "B2GP-PLYP-D3(BJ)": 0.65}, {"member": "e⁻ + In(C5Me5)Me2 → In(C5Me5)Me⁻ (rearranged) + CH3 (X = C5Me5, pentamethylcyclopentadienyl)", "note": "In(C5Me5)Me⁻ has 2 stretched or broken In–C bonds (3.09, 3.24 Å). So this value isn't comparable with an intact ion's. In(C5Me5)Me⁻ keeps 1 imaginary mode, of up to 66i cm⁻¹, which pushing the atoms that way didn't remove.", "ωB97M-V": 0.82, "PBE0-D3(BJ)": 0.78, "r²SCAN-D4": 0.61, "B2GP-PLYP-D3(BJ)": 0.71}, {"member": "e⁻ + In(allyl)Me2 → In(allyl)Me⁻ + CH3 (X = allyl, allyl)", "note": "In(allyl)Me⁻ keeps 1 imaginary mode, of up to 61i cm⁻¹, which pushing the atoms that way didn't remove.", "ωB97M-V": 1.09, "PBE0-D3(BJ)": 0.99, "r²SCAN-D4": 0.76, "B2GP-PLYP-D3(BJ)": 0.95, "CCSD(T)": 1.01}, {"member": "e⁻ + InHMe2 → InHMe⁻ + CH3 (X = H)", "ωB97M-V": 1.49, "PBE0-D3(BJ)": 1.42, "r²SCAN-D4": 1.24, "B2GP-PLYP-D3(BJ)": 1.42, "CCSD(T)": 1.4}, {"member": "e⁻ + InMe3 → InMe2⁻ + CH3 (X = Me)", "ωB97M-V": 1.5, "PBE0-D3(BJ)": 1.44, "r²SCAN-D4": 1.25, "B2GP-PLYP-D3(BJ)": 1.39, "CCSD(T)": 1.39}, {"member": "e⁻ + InMe2Et → InMeEt⁻ + CH3 (X = Et)", "ωB97M-V": 1.47, "PBE0-D3(BJ)": 1.41, "r²SCAN-D4": 1.21, "B2GP-PLYP-D3(BJ)": 1.36, "CCSD(T)": 1.36}, {"member": "e⁻ + InMe2(nPr) → InMe(nPr)⁻ + CH3 (X = nPr, propyl)", "ωB97M-V": 1.5, "PBE0-D3(BJ)": 1.44, "r²SCAN-D4": 1.24, "B2GP-PLYP-D3(BJ)": 1.39, "CCSD(T)": 1.38}, {"member": "e⁻ + InMe2(iPr) → InMe(iPr)⁻ + CH3 (X = iPr, isopropyl)", "ωB97M-V": 1.42, "PBE0-D3(BJ)": 1.36, "r²SCAN-D4": 1.16, "B2GP-PLYP-D3(BJ)": 1.32, "CCSD(T)": 1.31}, {"member": "e⁻ + InMe2(nBu) → InMe(nBu)⁻ + CH3 (X = nBu, butyl)", "ωB97M-V": 1.48, "PBE0-D3(BJ)": 1.43, "r²SCAN-D4": 1.22, "B2GP-PLYP-D3(BJ)": 1.38, "CCSD(T)": 1.36}, {"member": "e⁻ + InMe2(iBu) → InMe(iBu)⁻ + CH3 (X = iBu, isobutyl)", "ωB97M-V": 1.45, "PBE0-D3(BJ)": 1.38, "r²SCAN-D4": 1.17, "B2GP-PLYP-D3(BJ)": 1.34, "CCSD(T)": 1.33}, {"member": "e⁻ + InMe2(tBu) → InMe(tBu)⁻ + CH3 (X = tBu, tert-butyl)", "ωB97M-V": 1.32, "PBE0-D3(BJ)": 1.26, "r²SCAN-D4": 1.05, "B2GP-PLYP-D3(BJ)": 1.21, "CCSD(T)": 1.21}, {"member": "e⁻ + InMe2(CH2tBu) → InMe(CH2tBu)⁻ + CH3 (X = CH2tBu, neopentyl)", "ωB97M-V": 1.42, "PBE0-D3(BJ)": 1.35, "r²SCAN-D4": 1.15, "B2GP-PLYP-D3(BJ)": 1.31}, {"member": "e⁻ + InMe2(CH2SiMe3) → InMe(CH2SiMe3)⁻ + CH3 (X = CH2SiMe3, trimethylsilylmethyl)", "ωB97M-V": 1.28, "PBE0-D3(BJ)": 1.22, "r²SCAN-D4": 1.02, "B2GP-PLYP-D3(BJ)": 1.17}, {"member": "e⁻ + InMe2(CH2Ph) → InMe(CH2Ph)⁻ + CH3 (X = CH2Ph, benzyl)", "ωB97M-V": 1.08, "PBE0-D3(BJ)": 0.98, "r²SCAN-D4": 0.75, "B2GP-PLYP-D3(BJ)": 0.94}, {"member": "e⁻ + InMe2(CF3) → InMe(CF3)⁻ + CH3 (X = CF3, trifluoromethyl)", "ωB97M-V": 0.67, "PBE0-D3(BJ)": 0.66, "r²SCAN-D4": 0.46, "B2GP-PLYP-D3(BJ)": 0.56, "CCSD(T)": 0.57}, {"member": "e⁻ + InMe2(vinyl) → InMe(vinyl)⁻ + CH3 (X = vinyl, vinyl)", "ωB97M-V": 1.36, "PBE0-D3(BJ)": 1.31, "r²SCAN-D4": 1.11, "B2GP-PLYP-D3(BJ)": 1.26, "CCSD(T)": 1.27}, {"member": "e⁻ + InMe2Ph → InMePh⁻ + CH3 (X = Ph)", "ωB97M-V": 1.24, "PBE0-D3(BJ)": 1.19, "r²SCAN-D4": 0.99, "B2GP-PLYP-D3(BJ)": 1.14, "CCSD(T)": 1.13}, {"member": "e⁻ + InMe2(SiH3) → InMe(SiH3)⁻ + CH3 (X = SiH3, silyl)", "ωB97M-V": 1.07, "PBE0-D3(BJ)": 1.0, "r²SCAN-D4": 0.83, "B2GP-PLYP-D3(BJ)": 1.0, "CCSD(T)": 0.98}, {"member": "e⁻ + InMe2(SiMe3) → InMe(SiMe3)⁻ + CH3 (X = SiMe3, trimethylsilyl)", "ωB97M-V": 1.39, "PBE0-D3(BJ)": 1.34, "r²SCAN-D4": 1.16, "B2GP-PLYP-D3(BJ)": 1.29, "CCSD(T)": 1.26}, {"member": "e⁻ + InMe2(SiCl3) → InMe(SiCl3)⁻ + CH3 (X = SiCl3, trichlorosilyl)", "ωB97M-V": 0.23, "PBE0-D3(BJ)": 0.21, "r²SCAN-D4": 0.04, "B2GP-PLYP-D3(BJ)": 0.16, "CCSD(T)": 0.18}, {"member": "e⁻ + InMe2(GeH3) → InMe(GeH3)⁻ + CH3 (X = GeH3, germyl)", "ωB97M-V": 0.92, "PBE0-D3(BJ)": 0.86, "r²SCAN-D4": 0.68, "B2GP-PLYP-D3(BJ)": 0.84, "CCSD(T)": 0.84}, {"member": "e⁻ + InMe2F → InMeF⁻ + CH3 (X = F)", "ωB97M-V": 0.79, "PBE0-D3(BJ)": 0.75, "r²SCAN-D4": 0.58, "B2GP-PLYP-D3(BJ)": 0.69, "CCSD(T)": 0.71}, {"member": "e⁻ + InMe2Cl → InMeCl⁻ + CH3 (X = Cl)", "ωB97M-V": 0.59, "PBE0-D3(BJ)": 0.55, "r²SCAN-D4": 0.39, "B2GP-PLYP-D3(BJ)": 0.49, "CCSD(T)": 0.51}, {"member": "e⁻ + InMe2Br → InMeBr⁻ + CH3 (X = Br)", "ωB97M-V": 0.51, "PBE0-D3(BJ)": 0.48, "r²SCAN-D4": 0.32, "B2GP-PLYP-D3(BJ)": 0.41, "CCSD(T)": 0.43}, {"member": "e⁻ + InMe2I → InMeI⁻ + CH3 (X = I)", "ωB97M-V": 0.41, "PBE0-D3(BJ)": 0.38, "r²SCAN-D4": 0.22, "B2GP-PLYP-D3(BJ)": 0.32, "CCSD(T)": 0.33}, {"member": "e⁻ + InMe2(NCO) → InMe(NCO)⁻ + CH3 (X = NCO, isocyanato)", "ωB97M-V": 0.48, "PBE0-D3(BJ)": 0.45, "r²SCAN-D4": 0.28, "B2GP-PLYP-D3(BJ)": 0.37, "CCSD(T)": 0.37}, {"member": "e⁻ + InMe2(NH2) → InMe(NH2)⁻ + CH3 (X = NH2, amido)", "note": "InMe(NH2)⁻ keeps 1 imaginary mode, of up to 123i cm⁻¹, which pushing the atoms that way didn't remove.", "ωB97M-V": 1.29, "PBE0-D3(BJ)": 1.24, "r²SCAN-D4": 1.03, "B2GP-PLYP-D3(BJ)": 1.18, "CCSD(T)": 1.19}, {"member": "e⁻ + InMe2(NHMe) → InMe(NHMe)⁻ + CH3 (X = NHMe, methylamido)", "ωB97M-V": 1.23, "PBE0-D3(BJ)": 1.18, "r²SCAN-D4": 0.97, "B2GP-PLYP-D3(BJ)": 1.13, "CCSD(T)": 1.15}, {"member": "e⁻ + InMe2(NHtBu) → InMe(NHtBu)⁻ + CH3 (X = NHtBu, tert-butylamido)", "ωB97M-V": 1.18, "PBE0-D3(BJ)": 1.13, "r²SCAN-D4": 0.91, "B2GP-PLYP-D3(BJ)": 1.09}, {"member": "e⁻ + InMe2(NMe2) → InMe(NMe2)⁻ + CH3 (X = NMe2, dimethylamido)", "ωB97M-V": 1.16, "PBE0-D3(BJ)": 1.1, "r²SCAN-D4": 0.89, "B2GP-PLYP-D3(BJ)": 1.07, "CCSD(T)": 1.08}, {"member": "e⁻ + InMe2(NEtMe) → InMe(NEtMe)⁻ + CH3 (X = NEtMe, ethylmethylamido)", "ωB97M-V": 1.15, "PBE0-D3(BJ)": 1.1, "r²SCAN-D4": 0.88, "B2GP-PLYP-D3(BJ)": 1.06, "CCSD(T)": 1.07}, {"member": "e⁻ + InMe2(NEt2) → InMe(NEt2)⁻ + CH3 (X = NEt2, diethylamido)", "ωB97M-V": 1.14, "PBE0-D3(BJ)": 1.09, "r²SCAN-D4": 0.87, "B2GP-PLYP-D3(BJ)": 1.05}, {"member": "e⁻ + InMe2(NiPr2) → InMe(NiPr2)⁻ + CH3 (X = NiPr2, diisopropylamido)", "ωB97M-V": 1.18, "PBE0-D3(BJ)": 1.11, "r²SCAN-D4": 0.9, "B2GP-PLYP-D3(BJ)": 1.08}, {"member": "e⁻ + InMe2(NC4H8) → InMe(NC4H8)⁻ + CH3 (X = NC4H8, pyrrolidino)", "ωB97M-V": 1.13, "PBE0-D3(BJ)": 1.07, "r²SCAN-D4": 0.85, "B2GP-PLYP-D3(BJ)": 1.03, "CCSD(T)": 1.04}, {"member": "e⁻ + InMe2(NSi2H6) → InMe(NSi2H6)⁻ + CH3 (X = NSi2H6, disilylamido)", "ωB97M-V": 0.59, "PBE0-D3(BJ)": 0.55, "r²SCAN-D4": 0.33, "B2GP-PLYP-D3(BJ)": 0.52, "CCSD(T)": 0.5}, {"member": "e⁻ + InMe2(OH) → InMe(OH)⁻ + CH3 (X = OH, hydroxo)", "ωB97M-V": 1.02, "PBE0-D3(BJ)": 0.98, "r²SCAN-D4": 0.79, "B2GP-PLYP-D3(BJ)": 0.92, "CCSD(T)": 0.94}, {"member": "e⁻ + InMe2(OMe) → InMe(OMe)⁻ + CH3 (X = OMe, methoxo)", "ωB97M-V": 0.94, "PBE0-D3(BJ)": 0.89, "r²SCAN-D4": 0.71, "B2GP-PLYP-D3(BJ)": 0.84, "CCSD(T)": 0.86}, {"member": "e⁻ + InMe2(OiPr) → InMe(OiPr)⁻ + CH3 (X = OiPr, isopropoxo)", "ωB97M-V": 0.89, "PBE0-D3(BJ)": 0.85, "r²SCAN-D4": 0.66, "B2GP-PLYP-D3(BJ)": 0.8, "CCSD(T)": 0.81}, {"member": "e⁻ + InMe2(OtBu) → InMe(OtBu)⁻ + CH3 (X = OtBu, tert-butoxo)", "ωB97M-V": 0.9, "PBE0-D3(BJ)": 0.85, "r²SCAN-D4": 0.65, "B2GP-PLYP-D3(BJ)": 0.8}, {"member": "e⁻ + InMe2(OCH2CF3) → InMe(OCH2CF3)⁻ + CH3 (X = OCH2CF3, 2,2,2-trifluoroethoxo)", "ωB97M-V": 0.64, "PBE0-D3(BJ)": 0.58, "r²SCAN-D4": 0.42, "B2GP-PLYP-D3(BJ)": 0.54}, {"member": "e⁻ + InMe2(OPh) → InMe(OPh)⁻ + CH3 (X = OPh, phenoxo)", "ωB97M-V": 0.5, "PBE0-D3(BJ)": 0.43, "r²SCAN-D4": 0.25, "B2GP-PLYP-D3(BJ)": 0.39}, {"member": "e⁻ + InMe2(OSiH3) → InMe(OSiH3)⁻ + CH3 (X = OSiH3, siloxo)", "ωB97M-V": 0.64, "PBE0-D3(BJ)": 0.6, "r²SCAN-D4": 0.41, "B2GP-PLYP-D3(BJ)": 0.55, "CCSD(T)": 0.56}, {"member": "e⁻ + InMe2(OSiMe3) → InMe(OSiMe3)⁻ + CH3 (X = OSiMe3, trimethylsiloxo)", "ωB97M-V": 0.74, "PBE0-D3(BJ)": 0.71, "r²SCAN-D4": 0.52, "B2GP-PLYP-D3(BJ)": 0.64}, {"member": "e⁻ + InMe2(SH) → InMe(SH)⁻ + CH3 (X = SH, sulfanyl)", "ωB97M-V": 0.81, "PBE0-D3(BJ)": 0.76, "r²SCAN-D4": 0.58, "B2GP-PLYP-D3(BJ)": 0.7, "CCSD(T)": 0.71}, {"member": "e⁻ + InMe2(SMe) → InMe(SMe)⁻ + CH3 (X = SMe, methanethiolato)", "ωB97M-V": 0.85, "PBE0-D3(BJ)": 0.8, "r²SCAN-D4": 0.62, "B2GP-PLYP-D3(BJ)": 0.74, "CCSD(T)": 0.76}, {"member": "e⁻ + InMe2(StBu) → InMe(StBu)⁻ + CH3 (X = StBu, tert-butanethiolato)", "ωB97M-V": 0.82, "PBE0-D3(BJ)": 0.77, "r²SCAN-D4": 0.58, "B2GP-PLYP-D3(BJ)": 0.71}, {"member": "e⁻ + InMe2(O2CH) → InMe(O2CH)⁻ + CH3 (X = O2CH, formato)", "ωB97M-V": 0.92, "PBE0-D3(BJ)": 0.86, "r²SCAN-D4": 0.7, "B2GP-PLYP-D3(BJ)": 0.8, "CCSD(T)": 0.87}, {"member": "e⁻ + InMe2(OAc) → InMe(OAc)⁻ + CH3 (X = OAc, acetato)", "ωB97M-V": 1.03, "PBE0-D3(BJ)": 0.97, "r²SCAN-D4": 0.82, "B2GP-PLYP-D3(BJ)": 0.91, "CCSD(T)": 0.97}, {"member": "e⁻ + InMe2(acac) → InMe(acac)⁻ + CH3 (X = acac, acetylacetonato)", "ωB97M-V": 1.3, "PBE0-D3(BJ)": 1.26, "r²SCAN-D4": 1.09, "B2GP-PLYP-D3(BJ)": 1.21}, {"member": "e⁻ + InMe2(hfac) → InMe(hfac)⁻ + CH3 (X = hfac, hexafluoroacetylacetonato)", "ωB97M-V": 0.52, "PBE0-D3(BJ)": 0.49, "r²SCAN-D4": 0.34, "B2GP-PLYP-D3(BJ)": 0.42}, {"member": "e⁻ + InMe2(Me-amd) → InMe(Me-amd)⁻ + CH3 (X = Me-amd, N,N'-dimethylacetamidinato)", "ωB97M-V": 1.61, "PBE0-D3(BJ)": 1.55, "r²SCAN-D4": 1.32, "B2GP-PLYP-D3(BJ)": 1.52}, {"member": "e⁻ + InMe2(iPr-amd) → InMe(iPr-amd)⁻ + CH3 (X = iPr-amd, N,N'-diisopropylacetamidinato)", "ωB97M-V": 1.58, "PBE0-D3(BJ)": 1.54, "r²SCAN-D4": 1.3, "B2GP-PLYP-D3(BJ)": 1.5}, {"member": "e⁻ + InMe2(dmae) → InMe(dmae)⁻ + CH3 (X = dmae, 2-dimethylaminoethoxo)", "ωB97M-V": 1.49, "PBE0-D3(BJ)": 1.42, "r²SCAN-D4": 1.22, "B2GP-PLYP-D3(BJ)": 1.43}, {"member": "e⁻ + InMe2(dmp) → InMe(dmp)⁻ + CH3 (X = dmp, 3-dimethylaminopropyl)", "ωB97M-V": 2.0, "PBE0-D3(BJ)": 1.92, "r²SCAN-D4": 1.71, "B2GP-PLYP-D3(BJ)": 1.93, "CCSD(T)": 1.94}], "agreement": {"margin": 0.05, "all methods": {"on_each_member's_sign": {"agree": 55, "disagree": 0, "too_close_to_tell": 1}, "on_each_pair's_order": {"agree": 1383, "disagree": 1, "too_close_to_tell": 156}}, "PBE0-D3(BJ) against ωB97M-V": {"on_each_member's_sign": {"agree": 56, "disagree": 0}, "on_each_pair's_order": {"agree": 1407, "disagree": 0, "too_close_to_tell": 133}, "mean_difference": -0.0514, "mean_absolute_difference_as_percent_of_the_mean_size": 4.9, "mean_absolute_difference_in_changes_between_members_as_percent_of_their_mean_size": 4.4}, "r²SCAN-D4 against ωB97M-V": {"on_each_member's_sign": {"agree": 55, "disagree": 0, "too_close_to_tell": 1}, "on_each_pair's_order": {"agree": 1393, "disagree": 1, "too_close_to_tell": 146}, "mean_difference": -0.243, "mean_absolute_difference_as_percent_of_the_mean_size": 23.3, "mean_absolute_difference_in_changes_between_members_as_percent_of_their_mean_size": 9.0}, "B2GP-PLYP-D3(BJ) against ωB97M-V": {"on_each_member's_sign": {"agree": 56, "disagree": 0}, "on_each_pair's_order": {"agree": 1410, "disagree": 0, "too_close_to_tell": 130}, "mean_difference": -0.1, "mean_absolute_difference_as_percent_of_the_mean_size": 9.6, "mean_absolute_difference_in_changes_between_members_as_percent_of_their_mean_size": 4.1}, "CCSD(T) against ωB97M-V": {"on_each_member's_sign": {"agree": 37, "disagree": 0}, "on_each_pair's_order": {"agree": 612, "disagree": 0, "too_close_to_tell": 54}, "mean_difference": -0.0903, "mean_absolute_difference_as_percent_of_the_mean_size": 8.6, "mean_absolute_difference_in_changes_between_members_as_percent_of_their_mean_size": 4.8}}}]}